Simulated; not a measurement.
{"formula": "Mg2PdIn", "space_group": "P4/mmm", "property": "plasma frequency and Fermi velocity", "method": {"name": "r²SCAN", "program": "The DFT code and BoltzTraP2 26.3.1", "known_error": "In our tests on 28 metals, its plasma frequencies missed the measured ones by 13% in the median and were mostly too high, most of all in the magnets Fe and FeSn, at 1.7 and 2.6 times the measured."}, "notes": ["BoltzTraP2 interpolated the bands from 252 irreducible k-points. The sums over the Fermi surface are at 300 K, without spin–orbit coupling. The plasma frequency is Drude's, unscreened. All electrons are taken to have one mean free path λ, which isn't calculated. Correlations that make electrons heavier are left out."], "structure": {"cell": {"a": 3.169, "c": 7.564}, "sites": [["Mg", "2g", 0, 0, 0.2069], ["Pd", "1c", 0.5, 0.5, 0], ["In", "1d", 0.5, 0.5, 0.5]], "relaxed_in": "r²SCAN", "starting_structure": "a calculated one from the Alexandria database"}, "values": {"plasma_frequency_eV": 7.04, "rms_fermi_velocity_1e5_m_per_s": 12.2, "resistivity_times_mean_free_path_1e-16_ohm_m2": 12.9, "lowest_plasma_frequency_eV": 7.0, "highest_plasma_frequency_eV": 7.14, "resistivity_times_mean_free_path_along_best_axis_1e-16_ohm_m2": 12.6, "resistivity_times_mean_free_path_along_worst_axis_1e-16_ohm_m2": 13.1}, "ground_state": {"method": "r²SCAN", "program": "dft", "energy_above_hull_meV_per_atom": 0, "magnetic_order": "none"}, "notes_on_the_results": {"notes": ["The plasma frequency is 7.00 eV in the ab plane and 7.14 along c, with a root mean square of 7.04. On their own k-mesh, these sums have 0.24 states per eV and atom at the Fermi level.", "The resistivity times λ is 13.1 × 10⁻¹⁶ Ω m² in the ab plane and 12.6 along c, with a harmonic mean of 12.9."]}, "run_times": {"this_property": ["r²SCAN single point with band energies, 3 runs (4 atoms, 576 k-points): from 11 s (bands at 105 k-points) to 22 s (bands at 320 k-points) on 4 vCPUs (AMD EPYC), summing to 51 s.", "BoltzTraP2, band interpolation and Boltzmann transport, 2 runs (4 atoms, 3 bands): 12 s (105 irreducible k-points) and 15 s (252 irreducible k-points) on 4 vCPUs (Intel Xeon).", "Together these used 5.2 vCPU-minutes."]}}